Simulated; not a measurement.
{"film": "amorphous In–Ga oxide (In:Ga = 3:1)", "defect": "two H in an oxygen vacancy", "method": "Plane-wave PAW DFT in VASP 6.6.1, with the potentials In_d, Ga_d_GW, Zn, O and H, at 450 eV, in a periodic amorphous cell of about 72 metal atoms, made self-consistent at the one k-point (¼, ¼, ¼). Each run begins with a rough one in PBEsol, which in a charged cell gives a BRMIX warning, as it starts from neutral atoms. Every run is a single point at a structure that r²SCAN relaxed in our DFT code, in a cell that a learned potential had quenched. A defect's structure is a minimum from a search about one site. It needn't be the lowest there, nor its charge the stable one. The cell has one defect for about 100 O, and a uniform background cancels any charge. Its O are matched to the perfect film's by the least movement, which also names any vacant site, and a distance from the defect is from the nearest of that site and its H. r²SCAN and LAK are meta-GGAs, and HSE06 is a screened hybrid. A shift is a core electron's binding energy, as XPS sees it, less its element's mean in the perfect cell. An initial-state shift has no hole, and is that of the depth of r²SCAN's 1s level, for the metals too. A shift with the hole comes from the cost in total energy of taking an electron from one atom's O 1s, In 3d, Ga 2p or Zn 2p shell and out of the cell, while the valence electrons relax, without spin, and the atoms and the other core electrons are held. That cost less the 1s level's depth is set against its mean over eight O, or two atoms of that metal, drawn at random from the perfect cell, and the difference is added to the initial-state shift. A defect's cell is aligned with the perfect one on the levels of the half of the atoms that lie furthest from the defect. The atoms described are any hydroxyl's O, the nearest metal to any H on metal and, where electrons are trapped, the nearby metal or pair of metals whose spheres gain most s electrons in r²SCAN. Beside an H, those must also match the metals that hold the electrons in our DFT code. If that leaves no O or no metal, the most changed one is added, which is that within 4 Å whose 1s level the defect moves most, up or down. In, Ga and Zn count as bonded to O within 2.65, 2.35 and 2.5 Å, and to H within 2.45, 2.2 and 2.25, and H to O within 1.3.", "film's_making": "The film is modelled by 8 cubic, periodic and stoichiometric cells of 180 atoms, with no surface and no hydrogen of their own. A learned potential cooled each from a melt, at 10 K/ps from 1,900 to 700 K, at no pressure. r²SCAN relaxed the cells to zero pressure, though a cube keeps a shear stress of about 1 GPa, and aged them: it put a vacancy (neutral, and +2) or a proton at each O, or a hydride beside each metal atom, relaxed, undid that and relaxed again, and kept any form that was over 0.04 eV lower with no O–O or metal–metal bond. A wider search can still find lower ones. A sputtered or ALD film isn't made so, and its structure may differ.", "known_errors": "An initial-state shift can have the wrong sign beside a defect: in our first 450 or so defects, r²SCAN's hole added 0.4 to 1.0 eV at a hydroxyl, and took 0.3 to 1.0 eV from a metal with trapped electrons, 0.2 ± 0.1 from a hydride's metal and 0.1 ± 0.2 from an O beside a vacancy. Beside a charged defect that was alone, with no free carriers, the shifts would be roughly 0.2 eV higher for each positive charge and lower for each negative one, which can be 100% of them, and that isn't added. The few drawn atoms leave the zero of the shifts with a hole unsure by about 0.04 eV, or 8% of a shift of 0.5 eV. In five defects' cells, a cutoff of 600 eV or four k-points moved r²SCAN's shifts by at most 0.01 eV, or 2% of their mean size. Between gases, such shifts were within about 5% of those of PySCF with all electrons, though each metal had only two or three gases. No larger cell was tried, and no second code has repeated a film.", "lab_check": "Against hydroxyls' measured O 1s shifts in eight crystalline hydroxides and oxyhydroxides, r²SCAN's were 14% (0.16 eV) off on average, mostly too small, which passes our bar of 25%. LAK's and HSE06's were 12% off. In amorphous InGaZnO₄, ZnGa₂O₄ and ZnAl₂O₄, seven separations of O 1s from a metal's line, less the same in that metal's own oxide, were 92% (0.23 eV) off in r²SCAN, which misses that bar, though the sources themselves scatter by 0.1 to 0.3 eV. The shifts of metal–metal bonds in GaSe and InSe had the right sign and were 33% too small, but are too few for a test. No shift at a vacancy or a hydride was checked.", "series": "XPS shifts: pairs of H in oxygen vacancies in amorphous In–Ga oxide (In:Ga = 3:1)", "cell": {"name": "cell 8, site 91", "atoms_with_no_defect": "In54 Ga18 O108", "side_Å": 13.25, "film's_density_g/cm³": 6.51}, "charge": "+2", "hydrogen_is": "one H on metal and a hydroxyl", "metals_about_the_vacant_site_in_the_perfect_film": "In3Ga", "atoms_within_4_Å_of_the_defect_or_described_below,_by_their_numbers_in_this_cell,_xyz_in_Å": "the vacant site: -0.28 0.09 0.02; H 179: 0.00 0.00 0.00; H 180: -2.44 1.81 -1.31; O 134: -2.92 2.20 -0.52; O 139: -1.71 1.16 -2.72; Ga 62: 0.55 -1.47 0.99; In 17: 1.36 1.41 0.00; In 29: -0.71 -0.67 -1.97; In 44: -2.02 1.21 1.18; Ga 61: -4.83 1.77 -1.08; O 87: -0.16 2.13 1.34; O 104: -0.25 -2.37 -0.59; O 144: -2.73 -0.57 0.12; O 80: 1.12 0.36 -2.27; O 167: 0.32 -0.44 2.58; O 99: 2.34 -1.29 0.39; O 172: -4.54 0.27 -2.15; In 26: -0.83 3.01 -3.16; O 176: -1.10 4.33 -1.56; O 95: -4.76 3.55 -1.69; In 0: -3.11 4.65 -0.95; In 6: -3.30 0.11 -3.86; O 177: 2.62 1.20 1.92; O 155: -2.43 -0.20 2.80; O 131: -0.06 -2.90 2.06; In 19: 0.79 1.52 3.15; O 147: 3.24 1.24 -0.93; O 166: 1.34 3.19 -1.05; O 102: -2.43 3.80 -4.36; O 114: -5.51 1.50 0.65; In 16: 3.05 -0.72 -1.93; O 171: -2.49 -1.63 -2.79; In 27: -3.88 -1.69 -1.26; O 108: 0.00 -2.22 -3.23; O 178: -3.19 2.34 2.52", "atoms": [{"line": "O 1s of atom 134", "is": "a hydroxyl's O", "neighbours_(and_how_many_O_each_metal_has)": "Ga at 2.04 Å (5 O), In at 2.17 Å (5 O), In at 2.49 Å (5 O); H at 1.002 Å", "from_the_defect_Å": 1.0, "in_the_perfect_film": "Ga at 1.94 Å (5 O), In at 2.17 Å (6 O), In at 2.26 Å (5 O), In at 2.26 Å (5 O)", "moved_from_there_Å": 0.65, "initial-state_shift_in_r²SCAN_eV": 0.7, "of_which_the_change_from_the_perfect_film_eV": 0.88, "shift_with_the_hole_eV": {"r²SCAN": 1.31, "LAK": 1.43, "HSE06": 1.3}}, {"line": "Ga 2p of atom 62", "is": "the nearest metal to an H on metal", "neighbours": "O at 1.89, 1.89, 1.91 and 1.99 Å; H at 1.86 Å; nearest metal In at 3.10 Å", "from_the_defect_Å": 1.86, "in_the_perfect_film": "O at 1.90, 1.91, 1.93, 1.96 and 2.07 Å; nearest metal In at 3.12 Å", "moved_from_there_Å": 0.12, "initial-state_shift_in_r²SCAN_eV": 0.52, "of_which_the_change_from_the_perfect_film_eV": 0.35, "shift_with_the_hole_eV": {"r²SCAN": 0.28, "LAK": 0.3, "HSE06": 0.3}}], "other_atoms_within_4_Å": {"columns": "the atom (and its neighbours), its distance from the defect in Å, its initial-state shift in r²SCAN, and the change in that from the perfect film, in eV", "rows": ["O 139 (In3) 1.71 0.16 0.46", "In 17 (5 O and 1 H, was 5 O) 1.96 0.46 0.23", "In 29 (5 O and 1 H, was 6 O) 2.17 0.25 0.51", "In 44 (5 O, was 6 O) 2.38 0.21 0.24", "Ga 61 (5 O) 2.40 -0.01 0.08", "O 87 (In3) 2.44 -0.06 0.33", "O 104 (In2Ga2) 2.46 0.20 0.38", "O 144 (In3) 2.54 -0.06 0.40", "O 80 (In3Ga, was In2Ga) 2.56 0.04 0.35", "O 167 (In2Ga) 2.64 -0.11 0.34", "O 99 (In3Ga) 2.70 0.62 0.14", "O 172 (In3Ga) 2.73 0.24 0.13", "In 26 (4 O) 2.73 0.39 0.18", "O 176 (In2Ga) 2.87 0.15 0.03", "O 95 (In2Ga) 2.92 0.05 0.29", "In 0 (5 O) 2.94 0.12 0.23", "In 6 (6 O) 3.18 -0.15 0.20", "O 177 (In3Ga) 3.46 0.47 0.10", "O 155 (In4) 3.53 0.13 0.35", "O 131 (In3Ga) 3.56 0.23 0.08", "In 19 (6 O) 3.58 0.08 0.15", "O 147 (In4) 3.59 -0.07 0.12", "O 166 (In2Ga) 3.62 -0.10 0.01", "O 102 (In2Ga) 3.63 0.52 0.10", "O 114 (InGa2, was In2Ga2) 3.65 0.13 0.23", "In 16 (6 O) 3.68 0.11 0.08", "O 171 (In3Ga) 3.74 -0.16 0.05", "In 27 (6 O, was 5 O) 3.78 -0.20 0.17", "O 108 (In2Ga2) 3.92 -0.25 0.13", "O 178 (In4) 3.94 0.02 0.20"]}, "initial-state_shifts_in_r²SCAN_of_the_cell's_106_O_other_than_a_hydroxyl's": {"mean_change_from_the_perfect_film_of_the_20_within_4_Å_eV": 0.21, "greatest_eV": {"here": 0.7, "at_the_same_sites_in_the_perfect_film": 0.66}, "number_over_+0.8_eV": {"here": 0, "at_the_same_sites_in_the_perfect_film": 0}}, "rough_addition_to_the_shifts_beside_the_defect_if_it_were_alone,_with_no_background_or_free_carriers,_as_a_point_charge_in_the_film's_calculated_static_permittivity_eV": 0.34, "mean_seconds_for_one_hole_on_16_vCPUs,_with_the_last_two_starting_from_r²SCAN's_orbitals": {"the start in PBEsol": 320, "r²SCAN": 454, "LAK": 648, "HSE06": 3170}, "run_times": ["r²SCAN ground state, with core levels and field gradients, in VASP, 2 runs (180 to 181 atoms): 496 to 679 s each on 16 vCPUs (AMD EPYC, Intel Xeon).", "single points with a core hole in r²SCAN, then LAK, then HSE06, in VASP, 2 runs (181 atoms): 4,236 to 4,952 s each on 16 vCPUs (AMD EPYC).", "LAK ground state, with core levels and field gradients, in VASP (181 atoms): 802 s on 16 vCPUs (Intel Xeon).", "HSE06 ground state, with core levels and field gradients, in VASP (181 atoms): 3,157 s on 16 vCPUs (AMD EPYC)."]}